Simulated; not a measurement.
{"formula": "Pd8Cu2Bi", "space_group": "C2/m", "property": "relaxed structure and formation energy", "method": {"name": "r²SCAN", "program": "dft", "known_error": "On alloys and other crystals with few anions or none in our tests, it missed measured formation enthalpies by 0.05 eV per atom and volumes by 1.5% on average. Its competing phases and elements may have used any of our builds. Put on one zero, their energies agreed within 0.13 meV per atom in nine of ten, but about one magnetic run in fifty ended in another state."}, "notes": ["A learned potential took the relaxation's first steps, and DFT finished it. No distortion of lower symmetry was looked for, except any that an order of spins or orbitals brings, so the crystal may be unstable against one.", "The values with spin–orbit coupling rest on a further run, with no atom moved. All the others leave it out. In our tests on four compounds of Pb, formation energies lay 0.12 eV per atom below measured enthalpies on average without the coupling, and 0.03 below with it.", "The hull is built from a list of measured and predicted phases of these elements, in the same method. Most of those were relaxed by a learned potential and then loosely by DFT, which in a few left the potential's cell as it was.", "In our tests the cohesive energies of 22 transition metals missed by 0.4 eV per atom on average, and a compound carries its elements' errors in proportion.", "Without spin–orbit coupling, which lowers free atoms of Tl, Pb, Bi and Po, the cohesive energy is too high.", "The states at the Fermi level are averaged over about 0.1 eV.", "A label such as Pd1 counts that element's sites, in the structure's order.", "The formation energy is relative to fcc Pd (ferromagnetic in r²SCAN, unlike the real metal; the moments lower that metal by about 10 meV per Pd atom), fcc Cu and rhombohedral Bi.", "Our list of phases has no other structure of this formula, so none was compared."], "values": {"formation_energy_eV_per_atom": -0.132, "energy_above_hull_meV_per_atom": 22, "cohesive_energy_eV_per_atom": 4.03, "band_gap_eV": 0.0, "states_at_fermi_level_per_eV_per_atom": 0.57, "unenhanced_sommerfeld_coefficient_mJ_per_K2_per_mol_of_atoms": 1.34, "density_g_per_cm3": 11.84, "volume_Å3_per_atom": 15.14, "magnetic_order": "none", "formation_energy_with_spin_orbit_eV_per_atom": -0.111, "band_gap_with_spin_orbit_eV": 0.0, "states_at_fermi_level_with_spin_orbit_per_eV_per_atom": 0.59, "dimensions_of_bonding": 3, "is_polar": false, "nearest_neighbours_Å": {"Pd–Cu": 2.59, "Pd–Bi": 2.74}, "neighbours": {"Pd1": "3 Cu (1 at 2.69 and 2 at 2.70 Å), 8 Pd at 2.71 to 2.91 Å and 1 Bi at 2.84 Å [cuboctahedron]", "Pd2": "3 Cu (1 at 2.66 and 2 at 2.81 Å), 8 Pd at 2.67 to 2.82 Å and 1 Bi at 2.74 Å [cuboctahedron]", "Pd3": "3 Cu (1 at 2.59 and 2 at 2.67 Å), 7 Pd at 2.67 to 2.93 Å and 2 Bi at 2.92 Å [cuboctahedron]", "Pd4": "1 Cu at 2.68 Å, 9 Pd at 2.73 to 2.93 Å and 2 Bi at 2.83 Å [cuboctahedron]", "Cu": "10 Pd at 2.59 to 2.81 Å and 2 Cu at 2.85 Å [cuboctahedron]", "Bi": "12 Pd at 2.74 to 2.92 Å [cuboctahedron]"}, "shortest_distances_of_other_pairs_Å": {"Cu–Bi": 3.86}, "lowest_mixture_of_other_formulas": [{"formula": "Pd13Bi2", "space_group": "P-1", "share_of_atoms": 0.455, "formation_energy_eV_per_atom": -0.161, "structure_is_from": "our own calculations"}, {"formula": "PdCu", "space_group": "Pm-3m", "share_of_atoms": 0.364, "formation_energy_eV_per_atom": -0.124, "structure_is_from": "the Materials Project"}, {"formula": "Pd5Bi", "space_group": "C2/m", "share_of_atoms": 0.182, "formation_energy_eV_per_atom": -0.195, "structure_is_from": "Alexandria"}], "energy_above_that_mixture_meV_per_atom": 22}, "structure": {"cell": {"a": 13.946, "b": 4.028, "c": 6.159, "beta": 105.71}, "sites": [["Pd", "4i", 0.0994, 0, 0.468], ["Pd", "4i", 0.1842, 0, 0.9201], ["Pd", "4i", 0.3521, 0, 0.7915], ["Pd", "4i", 0.4519, 0, 0.2749], ["Cu", "4i", 0.2736, 0, 0.3596], ["Bi", "2a", 0, 0, 0]], "relaxed_in": "r²SCAN", "before_relaxation": {"source": "a calculated one from the Alexandria database", "space_group": "C2/m", "cell": {"a": 14.117, "b": 4.075, "c": 6.224, "beta": 105.55}, "sites": [["Pd", "4i", 0.0988, 0, 0.4674], ["Pd", "4i", 0.1843, 0, 0.9196], ["Pd", "4i", 0.3528, 0, 0.7922], ["Pd", "4i", 0.4518, 0, 0.2749], ["Cu", "4i", 0.2734, 0, 0.3596], ["Bi", "2a", 0, 0, 0]]}}, "notes_on_the_results": {"notes": ["The relaxed crystal is itself among the listed phases, one from Alexandria.", "No lower state came from starting with parallel spins."]}, "run_times": {"relaxation_and_ground_state": ["The learned potential PET-MAD, first guess at the structure, which DFT may not use (11 atoms): 13 s on 4 vCPUs (AMD EPYC).", "r²SCAN single point, 2 runs (11 atoms): 17 s (200 k-points, light settings) and 23 s (72 k-points, spin-polarised) on 4 vCPUs (AMD EPYC).", "r²SCAN single point, 3 runs (11 atoms): from 11 s (200 k-points, spin-polarised, light settings) to 14 s (576 k-points) on 16 vCPUs (AMD EPYC), summing to 37 s.", "r²SCAN relaxation, 2 runs (11 atoms): 16 s (243 k-points, 5 steps) and 23 s (576 k-points, 4 steps) on 16 vCPUs (AMD EPYC).", "r²SCAN single point with band energies (11 atoms, 315 k-points, bands at 398 k-points): 20 s on 16 vCPUs (AMD EPYC).", "r²SCAN single point with density of states (11 atoms, 135 k-points, 1,080-point k-mesh for the density of states): 15 s on 16 vCPUs (AMD EPYC).", "r²SCAN+SOC single point with density of states (11 atoms, 135 k-points, 1,080-point k-mesh for the density of states): 61 s on 16 vCPUs (AMD EPYC).", "Together these used 49 vCPU-minutes."]}}